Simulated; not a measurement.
{"material": "amorphous Fe₆₇Co₁₈B₈P₇", "nominal_atomic_percent": {"B": 8.0, "Co": 18.0, "Fe": 67.0, "P": 7.0}, "how_its_cells_were_made": "The learned potential PET-OMat-S 1.0 cooled 4 melts of about 100 atoms (starting temperature 2500 to 2600 K) at 68 to 72 K/ps, with its pressure corrected to DFT's, to 45% of their starting temperature, and then to 300 K in a few ps. VASP, in r²SCAN at one k-point, with collinear spin from a ferromagnetic start, then relaxed each glass's atoms and volume at 0 K. So fast a quench leaves more disorder than a real glass has, and the composition may really crystallise or unmix.", "cell": "Number 1 of 4. One cell's values scatter about the glass's.", "atoms_in_the_cell": {"B": 8, "Co": 17, "Fe": 65, "P": 7}, "structure": {"method": "A learned potential's quench, relaxed in r²SCAN by VASP.", "cubic_cell_side_angstrom": 10.314, "positions_angstrom": {"B": [[1.29, 5.91, 1.8], [4.2, 3.19, 5.44], [2.5, 4.87, 1.15], [0.67, 4.56, 8.91], [8.36, 7.09, 9.23], [9.81, 1.36, 2.44], [1.51, 3.61, 7.7], [4.7, 8.1, 2.97]], "Co": [[7.65, 8.64, 10.28], [1.65, 4.13, 2.91], [5.8, 6.01, 3.08], [2.08, 7.24, 5.85], [5.49, 1.47, 8.74], [9.87, 5.85, 2.85], [10.19, 6.35, 8.63], [1.27, 2.28, 1.32], [6.3, 8.15, 4.17], [8.8, 4.45, 9.36], [2.99, 9.47, 6.03], [0.02, 8.52, 10.03], [6.19, 3.41, 5.27], [7.69, 4.54, 3.63], [4.16, 7.07, 4.64], [0.68, 2.08, 6.41], [0.98, 10.22, 2.39]], "Fe": [[8.32, 6.67, 4.53], [2.4, 9.07, 10.18], [5.32, 9.6, 10.03], [4.89, 1.13, 6.35], [6.84, 5.93, 10.03], [3.6, 3.13, 7.5], [3.91, 4.44, 3.71], [4.74, 5.32, 8.49], [0.01, 8.2, 3.99], [3.86, 9.41, 1.64], [6.3, 7.74, 8.39], [1.01, 7.93, 1.76], [7.15, 0.79, 0.22], [4.51, 9.93, 4.16], [6.92, 0.44, 4.9], [3.97, 7.38, 9.62], [4.63, 5.2, 0.68], [0.89, 2.18, 3.91], [0.31, 4.38, 0.68], [2.23, 5.6, 7.7], [6.66, 3.24, 0.05], [2.57, 8.55, 3.56], [4.07, 7.32, 7.16], [3.0, 1.23, 9.97], [9.2, 8.53, 7.99], [4.22, 5.14, 6.05], [8.08, 2.28, 8.62], [6.68, 4.12, 7.65], [3.57, 3.14, 1.55], [2.42, 3.85, 9.66], [2.09, 4.06, 5.66], [0.38, 2.37, 9.05], [9.04, 2.26, 0.63], [1.62, 8.0, 8.07], [1.69, 6.2, 3.91], [9.13, 0.23, 9.39], [6.37, 9.73, 2.22], [5.86, 3.72, 2.29], [0.37, 9.23, 6.16], [2.96, 1.09, 2.7], [2.92, 1.7, 5.11], [5.53, 8.98, 6.22], [9.54, 0.38, 4.32], [5.07, 1.33, 1.25], [6.99, 10.09, 7.99], [3.92, 9.55, 8.18], [8.68, 2.49, 5.05], [5.04, 1.98, 3.77], [7.8, 7.26, 2.21], [5.63, 7.56, 1.12], [10.22, 6.67, 6.24], [10.18, 4.47, 4.79], [1.81, 6.36, 10.1], [9.42, 6.6, 0.63], [8.13, 8.65, 5.96], [1.01, 10.31, 8.28], [9.11, 0.71, 6.93], [8.97, 9.88, 1.63], [6.21, 6.46, 5.95], [8.08, 4.67, 1.38], [3.34, 6.75, 2.03], [7.56, 1.77, 2.64], [9.58, 3.38, 2.7], [8.04, 6.23, 7.45], [9.83, 4.13, 7.18]], "P": [[1.51, 0.02, 4.52], [4.53, 3.21, 9.63], [8.17, 9.07, 3.64], [0.73, 0.42, 0.25], [6.97, 1.87, 6.71], [8.03, 4.72, 5.79], [2.73, 1.08, 7.38]]}}, "density": {"method": "The volume that VASP's r²SCAN gave after the learned potential's quench.", "known_error": "Against 31 measured amorphous metals it was 3% high on average, and its root-mean-square error in a change was 9%.", "g_per_cm3": 7.47}}